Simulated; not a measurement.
{"formula": "CaIn", "space_group": "Pm-3m", "property": "phonon-limited electrical resistivity", "method": {"name": "Harmonic phonons and their coupling to the electrons by linear response in r²SCAN, without spin–orbit coupling, and then the Boltzmann equation, whose result our own script scales to the converged plasma energy", "program": "dft", "known_error": "In our tests it gave 0.35 to 1.6 times the measured resistivities of 37 compounds, and typically 0.85 times."}, "notes": ["The mesh of phonons stands for a supercell 16 Å wide. The electrons' smearing of 0.4 eV, with which the phonons were calculated, can hide a weak charge-density wave. For the sums over the Fermi surface, the phonons and their coupling were interpolated onto a much denser mesh.", "The wire is a square one along an edge of the cubic cell, whose walls scatter every electron diffusely. Wires in other directions may differ: in our two tests on cubic metals, they gave up to 7% more in NiAl, and about twice as much in ReO₃.", "In our tests on 20 superconductors, λ in r²SCAN was typically 1.5 times the value inferred from experiment.", "The remaining notes are on the crystal's structure and ground state.", "A real form can lie above another if it is made at high pressure or temperature. DFT can also misrank two forms, as r²SCAN puts rutile above anatase, and hcp Co above bcc."], "caution": "Some of these results are doubtful; see the notes after them.", "values": {"resistivity_300K_microohm_cm": 21, "resistivity_rise_300K_percent_per_K": 0.34, "resistivity_77K_microohm_cm": 4.8, "resistivity_of_8nm_wire_along_best_of_three_axes_300K_microohm_cm": 27, "current_weighted_mean_free_path_300K_nm": 6.5, "drude_lifetime_300K_fs": 5.7, "electronic_thermal_conductivity_by_wiedemann_franz_300K_W_per_m_K": 35, "plasma_energy_eV": 6.4, "root_mean_square_fermi_speed_1e6_m_per_s": 1.02, "states_of_both_spins_at_fermi_level_per_eV_per_atom": 0.42, "electron_phonon_coupling_lambda": 0.56, "transport_electron_phonon_coupling": 0.75, "phonon_energy_below_which_half_of_the_transport_coupling_lies_meV": 5.0, "phonon_energy_below_which_half_of_the_resistivity_at_77K_lies_meV": 4.8}, "structure": {"cell": {"a": 3.839}, "sites": [["Ca", "1a", 0, 0, 0], ["In", "1b", 0.5, 0.5, 0.5]], "relaxed_in": "r²SCAN", "starting_structure": "a calculated one from the Materials Project"}, "ground_state": {"method": "r²SCAN", "program": "dft", "energy_above_hull_meV_per_atom": 7, "magnetic_order": "none"}, "notes_on_the_results": {"notes": ["In μΩ cm, the resistivity is 1207 times the transport coupling, λ_tr, over the square of the plasma energy in eV, times 0.99 for how fully 300 K excites the phonons, and times 0.95 for the rest: the current favours the states that scatter least, and the bands change within kT of the Fermi level. The rise with temperature and the value at 77 K are by Ziman's formula, which at 77 K lay 10 to 80% above the full Boltzmann equation in our tests.", "The mean free path isn't scaled to the converged plasma energy, and its convergence with the mesh for the Fermi surface wasn't checked. With an eighth of the points on the mesh for the Fermi surface, the resistivity comes out 4% lower, and the wire's differs by 3%. The full mesh's density of states is within 3% of the converged one. The phonons' own mesh wasn't refined. At q = (0.5, 0, 0) and q = (0.5, 0.5, 0) in the reciprocal axes of the cell that is given, where a distortion would double the primitive cell, the phonons are merely interpolated, so an instability there could be missed.", "The remaining notes are on the crystal's structure and ground state.", "The crystal lies 7 meV per atom above another structure of this formula, one from the Materials Project in space group I4/mmm."]}, "run_times": {"this_property": ["r²SCAN single point (2 atoms, 256 k-points): 3 s on 4 vCPUs (AMD EPYC).", "r²SCAN relaxation, 2 runs (2 atoms, 2 steps): 6 s (1,458 k-points) and 8 s (3,456 k-points) on 4 vCPUs (AMD EPYC).", "r²SCAN DFPT electron–phonon coupling with its ground state, Boltzmann resistivity and Eliashberg equations (2 atoms, 1,458 k-points, 54-point q-mesh, 21,296-point fine k- and q-mesh): 2.4 min on 16 vCPUs (AMD EPYC).", "Together these used 39 vCPU-minutes."]}}